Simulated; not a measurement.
{"formula": "NiRh6Zn", "space_group": "C2/m", "property": "plasma frequency and Fermi velocity", "method": {"name": "r²SCAN", "program": "The DFT code and BoltzTraP2 26.3.1", "known_error": "In our tests on 28 metals, its plasma frequencies missed the measured ones by 13% in the median and were mostly too high, most of all in the magnets Fe and FeSn, at 1.7 and 2.6 times the measured."}, "notes": ["The sums over the Fermi surface are at 300 K, without spin–orbit coupling. The plasma frequency is Drude's, unscreened. All electrons are taken to have one mean free path λ, which isn't calculated. Correlations that make electrons heavier are left out.", "These are the figures of the magnetic order that is given, and can change much with that order.", "The remaining notes are on the crystal's structure and ground state.", "r²SCAN can give a metal moments that are too large, or that the real one lacks, and can choose the wrong order."], "caution": "Some of these results are doubtful; see the notes after them.", "structure": {"cell": {"a": 8.415, "b": 3.763, "c": 7.534, "beta": 116.61}, "sites": [["Ni", "2a", 0, 0, 0], ["Rh", "4i", 0.25, 0, 0.3737], ["Rh", "4i", 0.2492, 0, 0.8755], ["Rh", "4i", 0.4991, 0, 0.7561], ["Zn", "2c", 0, 0, 0.5]], "relaxed_in": "r²SCAN", "starting_structure": "a calculated one from the Alexandria database"}, "values": {"plasma_frequency_eV": 3.83, "rms_fermi_velocity_1e5_m_per_s": 2.97, "resistivity_times_mean_free_path_1e-16_ohm_m2": 11.2, "lowest_plasma_frequency_eV": 3.31, "highest_plasma_frequency_eV": 4.09, "resistivity_times_mean_free_path_along_best_axis_1e-16_ohm_m2": 10.4, "resistivity_times_mean_free_path_along_worst_axis_1e-16_ohm_m2": 12.9, "spin_polarisation_of_current_percent": -2}, "ground_state": {"method": "r²SCAN", "program": "dft", "energy_above_hull_meV_per_atom": 22, "magnetic_order": "ferromagnetic"}, "notes_on_the_results": {"notes": ["The plasma frequency is 4.09 eV along c, 4.04 along b and 3.31 normal to the bc plane, with a root mean square of 3.83.", "The resistivity times λ is 10.4 × 10⁻¹⁶ Ω m² along c, 10.7 along b and 12.9 normal to the bc plane, with a harmonic mean of 11.2.", "The mean plasma frequency is 2.69 eV for the majority spin and 2.73 eV for the minority spin, which add in squares. In these sums the two spins have 0.32 and 0.53 states per eV and atom, with root-mean-square velocities of 3.39 and 2.68 × 10⁵ m/s. With one relaxation time, the current's spin polarisation is 2%, in favour of the minority spin.", "A check of the slopes at some points suggests that the interpolation makes the plasma frequency about 5% too low."]}, "run_times": {"this_property": ["r²SCAN single point with band energies, 40 runs (8 atoms, 1,014 k-points, spin-polarised): from 30 s (bands at 480 k-points) to 44 s (bands at 555 k-points) on 16 vCPUs, summing to 23 min.", "BoltzTraP2, band interpolation and Boltzmann transport, 3 runs (8 atoms, 18 bands): from 6 s (202 irreducible k-points) to 13 s (1,440 irreducible k-points) on 4 vCPUs (AMD EPYC), summing to 28 s.", "BoltzTraP2, band interpolation and Boltzmann transport, 2 runs (8 atoms, 18 bands): 78 s (4,437 irreducible k-points) and 9.5 min (12,751 irreducible k-points) on 32 vCPUs (AMD EPYC).", "Together these used 12 vCPU-hours."]}}